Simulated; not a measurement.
{"formula": "CaAg2Sn2", "space_group": "I4/mmm", "property": "electric field gradients and quadrupole couplings", "method": {"name": "r²SCAN", "program": "dft", "known_error": "In our tests on 74 crystals, 83 quadrupole couplings of various elements lay typically 10% from the measured ones, and within 25% four times in five, though small ones can be far off."}, "notes": ["The gradients are for atoms at rest. Vzz is the tensor's principal value of largest size. A coupling is the size of eQVzz/h, for the isotope's tabulated quadrupole moment Q (Stone, IAEA, INDC(NDS)-0833, 2021).", "Spin–orbit coupling is left out, which can move the gradients at and beside Sn. In our tests it moved some heavy elements' by next to nothing, and Bi's in Bi₂Se₃ by over half.", "The remaining notes are on the crystal's structure and ground state.", "r²SCAN puts grey tin, the reference for Sn, about 0.1 eV per atom too far below white tin, the metal (against the real difference in Mehl et al., arXiv:2010.07168). So a metal's formation energy can be about 0.1 eV too high for each Sn atom, as our fit to measured intermetallics also finds, with a wide scatter. That changes its energy above the hull only where elemental Sn is a competing phase."], "caution": "Some of these results are doubtful; see the notes after them.", "structure": {"cell": {"a": 4.535, "c": 11.911}, "sites": [["Ca", "2a", 0, 0, 0], ["Ag", "4d", 0, 0.5, 0.25], ["Sn", "4e", 0, 0, 0.3839]], "relaxed_in": "r²SCAN", "starting_structure": "a calculated one from the Alexandria database"}, "values": {"sites": {"Ca": {"Vzz_1e21_V_per_m2": 0.87, "asymmetry": 0.0, "Vzz_axis": "along c", "isotope": "43Ca", "quadrupole_coupling_size_MHz": 0.858, "highest_NQR_line_MHz": 0.184}, "Ag": {"Vzz_1e21_V_per_m2": -1.15, "asymmetry": 0.0}, "Sn": {"Vzz_1e21_V_per_m2": 4.1, "asymmetry": 0.0}}}, "ground_state": {"method": "r²SCAN", "program": "dft", "energy_above_hull_meV_per_atom": 40, "magnetic_order": "none"}, "notes_on_the_results": {"notes": ["At Ag and Sn, a coarser mesh of k-points may change the gradient by up to a quarter, or by 0.04 × 10²¹ V/m² where it is small.", "The remaining notes are on the crystal's structure and ground state.", "Learned potentials relaxed some other structures of this formula and put them higher, and DFT didn't calculate them, so one may still be lower."]}, "run_times": {"this_property": ["r²SCAN single point with electric field gradients (5 atoms, 3,888 k-points): 12 s on 16 vCPUs (AMD EPYC).", "r²SCAN single point with electric field gradients (5 atoms, 1,600 k-points): 18 s on 4 vCPUs (AMD EPYC).", "Together these used 4.4 vCPU-minutes."]}}